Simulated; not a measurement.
{"formula": "La5In4Sn", "space_group": "P4/mmm", "property": "Bader charges", "method": {"name": "r²SCAN, with Bader's analysis of the density", "program": "our DFT code", "known_error": "In our tests on over 100 crystals, our DFT code's and VASP's mean charges of an element differed by 0.01 e in the median, and by about 0.3 e at most, in perchlorates, where our DFT code's match a calculation with all the electrons."}, "notes": ["Sites are numbered by element in the order of the structure's list, and are given only where an element's atoms differ by 0.05 e or more.", "A Bader charge is not an oxidation state: in a salt it's usually smaller, and in an alloy it also counts how the atoms share the space.", "Our own script averages the atoms' charges, and gives any maximum of the density on a bond between two like atoms of a non-metal or metalloid to those atoms.", "Electrons between the atoms, as in an electride, count as an atom's unless the density has a maximum there.", "The values leave out spin–orbit coupling."], "structure": {"cell": {"a": 4.062, "c": 18.771}, "sites": [["La", "1a", 0, 0, 0], ["La", "2g", 0, 0, 0.2029], ["La", "2g", 0, 0, 0.4072], ["In", "2h", 0.5, 0.5, 0.1015], ["In", "2h", 0.5, 0.5, 0.3021], ["Sn", "1d", 0.5, 0.5, 0.5]], "relaxed_in": "r²SCAN", "starting_structure": "a calculated one from the Alexandria database"}, "values": {"mean_charges_e": {"La": 1.2, "In": -1.15, "Sn": -1.41}, "charges_of_unlike_sites_e": {"In1": -1.19, "In2": -1.12}, "mean_basin_volumes_Å3": {"La": 26.2, "In": 35.8, "Sn": 35.5}}, "ground_state": {"method": "r²SCAN", "program": "our DFT code", "energy_above_hull_meV_per_atom": 63, "magnetic_order": "none"}, "run_times": {"this_property": ["Our DFT code, r²SCAN single point with Bader charges (10 atoms, 288 k-points): 25 s on 4 vCPUs (AMD EPYC)."]}}